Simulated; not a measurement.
{"formula": "KCuOsCl6", "space_group": "C2", "property": "magnetic ground state among collinear orders", "method": {"name": "r²SCAN+rVV10", "program": "dft", "known_error": "On insulators without a U in our tests, it told rightly whether a magnet has a net moment or is an antiferromagnet in 124 of 135, missed measured ordered moments by 0.4 μB on average, and gave an order to 9 of 22 that really have none. Its competing phases and elements may have used any of our builds. Put on one zero, their energies agreed within 0.13 meV per atom in nine of ten, but about one magnetic run in fifty ended in another state."}, "notes": ["The moments are spins alone, and a site's is that within a sphere whose radius is about 0.4 of its atom's shortest bond. That holds only a third to three quarters of a 4d or 5d ion's spin.", "A label such as Cl2 counts that element's sites, in the structure's order.", "The values with spin–orbit coupling rest on a further run, with no atom moved and the spins started along c. All the others leave it out.", "r²SCAN binds monovalent Cu in halides too weakly against divalent Cu and the metal, by 0.3 to 0.5 eV for each Cu atom in our tests against measurement. So it makes the real CuCl, CuBr and CuI unstable, and halides with less Cu too stable.", "The ground state's two gaps alone don't show whether spin–orbit coupling has inverted the bands.", "Without a U, the gap in r²SCAN+rVV10 of a compound with moments on an open d shell can be several times too narrow.", "With spin–orbit coupling a gap in r²SCAN+rVV10 is usually too narrow, unless the bands are inverted, so it needn't be nearer the real one than the gap without.", "The magnetic orders were compared without spin–orbit coupling, which is strong on Os, and can change which is lowest."], "caution": "Some of these results are doubtful; see the notes after them.", "values": {"magnetic_order": "ferromagnetic", "kind_of_order_is_decided_in_this_method": false, "net_moment_μB_per_formula_unit": 2.0, "magnetisation_T": 0.1, "site_moments_μB": {"Cu": 0.39, "Os": 0.86, "Cl2": 0.06, "Cl1": 0.05, "Cl3": 0.07}, "with_spin_orbit": {"sizes_of_spin_moments_μB": {"Cu": 0.39, "Os": 0.79}, "net_spin_moment_μB_per_formula_unit": 1.88}, "without_it_on_the_same_k_points": {"sizes_of_spin_moments_μB": {"Cu": 0.39, "Os": 0.86}, "net_spin_moment_μB_per_formula_unit": 2.0}, "list_of_orders_from_another_structure_or_filling": [{"order": "spins opposed in none of the Cu–Os pairs at 3.60 Å, all of the Cu–Cu pairs at 6.82 Å and none of the Cu–Os pairs at 7.20 Å", "energy_meV_per_magnetic_atom": -0.4}, {"order": "parallel spins", "energy_meV_per_magnetic_atom": 0}, {"order": "spins opposed in 1/3 of the Cu–Os pairs at 3.60 Å, all of the Cu–Cu pairs at 6.82 Å and all of the Cu–Os pairs at 7.20 Å", "energy_meV_per_magnetic_atom": 23}]}, "structure": {"cell": {"a": 6.431, "b": 10.547, "c": 6.784, "beta": 92.33}, "sites": [["K", "2a", 0, 0, 0], ["Cu", "2b", 0, 0.6879, 0.5], ["Os", "2b", 0, 0.3488, 0.5], ["Cl", "4c", 0.1343, 0.5178, 0.6998], ["Cl", "4c", 0.1592, 0.2034, 0.7134], ["Cl", "4c", 0.1946, 0.8409, 0.6779]], "relaxed_in": "r²SCAN+rVV10", "starting_structure": "a calculated one from the Alexandria database"}, "ground_state": {"method": "r²SCAN+rVV10", "program": "dft", "energy_above_hull_meV_per_atom": 70}, "notes_on_the_results": {"notes": ["By their coarse meshes of k-points, the list's energies can be several meV off.", "The runs in the list of orders had another structure, spin state or filling of the orbitals than the ground state, so their energies don't measure the coupling of its spins.", "The crystal's relaxation began in space group P312 with 9 atoms in the primitive cell, and didn't keep that symmetry.", "The magnetic order is undecided, since an order that lay near or below parallel spins in rougher runs has no final run on this structure. The values are for the lowest that has one.", "This is the lowest state found from ten collinear starts. The list's distances and energies, per Cu or Os atom, are from rougher runs with fewer k-points, on the structure to which parallel spins first relaxed. With the two compared states relaxed and with the full k-points, the best other state (spins opposed in 1/3 of the Cu–Os pairs at 3.60 Å, all of Cu–Cu at 6.82 Å and 2/3 of Cu–Os at 7.20 Å) lies 16.0 meV per Cu or Os atom higher. The list leaves out further states, from +23 up.", "Parallel spins gain 24 meV per Cu or Os atom by a distortion that changes the crystal's symmetry, to which an opposed order led.", "Another order, which lay 0.4 meV per Cu or Os atom below parallel spins in the rougher runs, has no final run on this state's structure. So their lead may be smaller."]}}